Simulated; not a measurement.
{"step": "Rh(EtCp)(CO)2* + H* → Rh(CO)2* + EtCpH*", "abbreviations": {"EtCpH": "1-ethylcyclopentadiene, C7H10", "EtCp": "ethylcyclopentadienyl, C7H9"}, "face": "Rh(111)", "about": "Part of a network of reactions for the thermal atomic layer deposition of Rh on itself. The slab was cut from the crystal at rev-vdW-DF2's lattice (a = 3.811 Å), and is 6.6 Å thick, with its lowest 50% of atoms held. In rev-vdW-DF2's tests of this slab with Cl, CO and an adatom, a finer k-mesh than the energies' moved an energy of adsorption by up to 0.01 eV (0.6%), a wider cell (where the site was the same) by 0.04 eV (2.1%), and more held layers by 0.06 eV (3.0%), where the percentages are of those energies' mean size. The clean slab has no moment in rev-vdW-DF2, but r²SCAN+rVV10 has a magnetic state that is 3 meV an atom lower, which isn't used.", "method": "Plane-wave PAW DFT in our DFT code. rev-vdW-DF2 made the structures and vibrations, from starts that learned potentials proposed, and r²SCAN+rVV10, optB88-vdW and RPBE are single points on those structures. optB88-vdW is close kin to rev-vdW-DF2, so their agreement shows little, and RPBE has no dispersion, so it binds large fragments too weakly. A star marks what is adsorbed. Each fragment is alone in its cell on a clean face, where a film that grows is crowded and rough. Energies are electronic, with no zero-point energy unless they say so. The slab is Rh100, with its lowest 50 atoms held, in a cell of 1.57 nm² by 25 Å, with a dipole correction. Its k-mesh is 2×2 shifted for structures and 3×3 for energies, which are extrapolated from a Gaussian smearing of 0.2 eV. Each energy had a search for lower electronic states. rev-vdW-DF2's also tested for a magnet, and the other methods have spin only where it found one. Wavenumbers are with the slab held still, so by the reduced mass the stretch of a bond to one of its atoms is too low, by up to about half where that atom is much the lighter. Reactants and products are each at their lowest found, and apart, from runs that aren't among those timed here. For a metal complex that any cycle doses, a whole silane, H2, O2, O3 and N2O, that is only among the forms in which it lands from the gas. Atoms count as bonded within 1.22 times the sum of their covalent radii plus 0.1 Å, and hollows of different stacking aren't told apart.", "search": "The learned potential PET-MAD began 64 scans, and refined the lowest. Another learned potential climbed from 32 copies of the lowest tops. DFT tried 1 of the lowest paths, and a lower one may exist. Moves between sites and conformers are taken to be faster than the step. One calculator jumped between all these structures, which is the likely cause of any warning on its trajectory's energy.", "known_errors": ["Against 15 barriers of small molecules on Ru, Rh, Ir and NiAl, derived from measurements (three are those of functionals that match molecular beams, one of them RPBE), the mean absolute error was 0.41 eV (46% of the mean size) in rev-vdW-DF2, 0.50 (55%) in r²SCAN+rVV10, 0.35 (39%) in optB88-vdW and 0.16 (18%) in RPBE. On average rev-vdW-DF2 put the 7 from the gas 0.56 eV (77%) too low, the 5 splittings on the surface 0.29 eV (31%) too low and the 3 recombinations 0.28 eV (22%) too high. In rev-vdW-DF2, 29 differences between them of over 0.2 eV (0.87 on average) were 58% off, and 86% had the right sign. So rev-vdW-DF2 missed our pass mark (0.2 eV and 25%, with differences under 50% off and 85% right in sign). RPBE met it. Trends between faces are barely tested. No measured case had a halogen, a precursor or a large ligand, or was on Mo or a silicide.", "In all 26 whole reactions that were checked against tabulated enthalpies (of metal halides, carbonyls and RuO₄), all four methods put the way from the gaseous precursor to the film too far uphill, by a mean 1.6 to 1.9 eV a molecule (47% to 57% of the mean size). Their spread doesn't show this error, and how it's shared among the steps is unknown.", "A random 162 steps were searched again on PET-MAD alone, about three times as hard and from another seed. In rev-vdW-DF2 its top was over 0.1 eV lower (about 14% of a typical barrier) in 24, and that much higher in 11. Only 10 of the lower ones were converged saddles that lead to the products, and those were at most 0.5 eV lower.", "As a test of the program alone, VASP made r²SCAN+rVV10 single points on the same structures for 1099 steps of smaller fragments without spin. Its barriers differed from our DFT code's by a mean 0.004 eV (0.6% of their mean size), and by at most 0.03."], "outcome": "On the lowest proposed path DFT couldn't converge this step's saddle, so the barrier is only an estimate, which may be too high or too low. The top is no stationary point: DFT relaxed it with its reacting coordinates held where PET-MAD's path was highest, and with springs on any other bond within the adsorbate that was about to part. Its distances from the slab were held too, as a first relaxation slid away from that point or was otherwise unsound. ", "reaction_energy_eV": {"rev-vdW-DF2": -0.13, "r²SCAN+rVV10": -0.25, "optB88-vdW": -0.03, "RPBE": 0.48, "range": "0.73 eV, 328% of their mean size (0.22 eV without RPBE)", "signs": "differ, but only by RPBE's"}, "in_rev-vdW-DF2": {"apart": {"Rh(EtCp)(CO)2*": "Rh to 3 Rh; C to 1 Rh (×2)", "H*": "H to 3 Rh", "Rh(CO)2*": "Rh to 3 Rh; C to 1 Rh; C to 3 Rh", "EtCpH*": "C to 1 Rh (×4)"}, "at_the_top": {"bonds_to_the_slab_Å": {"Rh1–Rh(s)": [2.54, 2.62, 2.65], "C9–Rh(s)": [2.13], "C14–Rh(s)": [2.46], "C16–Rh(s)": [2.12], "C20–Rh(s)": [1.95]}, "own_bonds_Å": {"C2–C6": 1.53, "C6–C9": 1.52, "C9–C10": 1.54, "Rh1–C12": 2.02, "C10–C12": 1.53, "C12–C14": 1.46, "C9–C16": 1.5, "C14–C16": 1.44, "Rh1–C18": 1.88, "C18–O19": 1.16, "Rh1–C20": 2.07, "C20–O21": 1.18}, "bader_charge_e": -0.26, "bader_charges_e": {"Rh1": 0.33, "C2": 0.01, "C6": 0.04, "C9": -0.07, "C10": 0.03, "C12": -0.12, "C14": -0.1, "C16": -0.1, "C18": 0.94, "C20": 0.8, "O21": -1.1}, "work_function_eV": {"clean": 5.42, "with_it": 4.86}, "d_band_centre_of_the_bonded_atoms_when_clean_eV": -1.77, "largest_move_of_a_slab_atom_Å": 0.14, "wavenumbers_cm-1": "73i 19 34 45 51 59 73 112 139 156 174 205 225 228 242 262 275 321 362 373 382 403 419 433 459 544 621 726 740 753 769 826 875 926 936 958 970 1015 1026 1039 1089 1130 1145 1198 1222 1226 1289 1297 1314 1345 1387 1400 1405 1431 1785 1965 2703 2801 2803 2840 2858 2864 2968 2996 3014 3067"}}, "notes": ["Whatever has over nine atoms other than H is in a wider cell than the rest. Each energy is taken against its own cell's clean slab."], "notes_on_the_results": {"doubts": ["Rh(CO)2* has a ligand that touches its Rh only by another atom than the usual C, which is 2.59 Å away."]}, "run_times": ["a search for a fragment's poses with the learned potential PET-MAD (121 atoms): 2,122 s on 16 vCPUs (AMD EPYC).", "a search for a step's saddles with the learned potential PET-MAD (122 atoms): 5,405 s on 16 vCPUs (AMD EPYC).", "rev-vdW-DF2 search for a saddle and its ends in our DFT code, with the learned potential PET-MAD choosing the steps (122 atoms): 9,327 s on 16 vCPUs (AMD EPYC).", "rev-vdW-DF2 relaxation of a slab in our DFT code (100 atoms): 59 s on 16 vCPUs (AMD EPYC).", "rev-vdW-DF2 single point on a slab in our DFT code, with a search for lower electronic states, 3 runs (100 to 122 atoms): 37 to 1,495 s each on 16 vCPUs (AMD EPYC).", "r²SCAN+rVV10 single point on a slab in our DFT code, with a search for lower electronic states, 2 runs (100 to 122 atoms): 352 to 468 s each on 16 vCPUs (AMD EPYC).", "optB88-vdW single point on a slab in our DFT code, with a search for lower electronic states, 2 runs (100 to 122 atoms): 75 to 130 s each on 16 vCPUs (AMD EPYC).", "RPBE single point on a slab in our DFT code, with a search for lower electronic states, 2 runs (100 to 122 atoms): 57 to 101 s each on 16 vCPUs (AMD EPYC).", "searches for saddles and their ends with a learned potential, and not DFT (122 atoms): 11 s on one shared H100.", "rev-vdW-DF2 relaxation of a held top in our DFT code, with the learned potential PET-MAD choosing the steps (122 atoms): 164 s on 16 vCPUs (AMD EPYC).", "rev-vdW-DF2 force constants of an adsorbate by finite differences in our DFT code, 4 runs (122 atoms): 1,041 to 2,681 s each on 16 vCPUs (AMD EPYC, Intel Xeon)."]}